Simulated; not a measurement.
{"formula": "Co4RhGa5", "space_group": "P4/mmm", "property": "relaxed structure and formation energy", "method": {"name": "r²SCAN", "program": "dft", "known_error": "On magnetic metals in our tests, it missed measured formation enthalpies by 0.08 eV per atom and volumes by 2% on average. Its competing phases and elements may have used any of our builds. Put on one zero, their energies agreed within 0.13 meV per atom in nine of ten, but about one magnetic run in fifty ended in another state."}, "notes": ["A learned potential took the relaxation's first steps, and DFT finished it. No distortion of lower symmetry was looked for, except any that an order of spins or orbitals brings, so the crystal may be unstable against one.", "The hull is built from a list of measured and predicted phases of these elements, in the same method. Most of those were relaxed by a learned potential and then loosely by DFT, which in a few left the potential's cell as it was.", "In our tests the cohesive energies of 22 transition metals missed by 0.4 eV per atom on average, and a compound carries its elements' errors in proportion.", "The states at the Fermi level are averaged over about 0.1 eV.", "A label such as Co1 counts that element's sites, in the structure's order.", "The formation energy is relative to ferromagnetic fcc Co (lower in r²SCAN than its usual form), fcc Rh and α-Ga.", "Our list of phases has no other structure of this formula, so none was compared.", "r²SCAN puts the magnetic metals Cr, Fe and Co too low in energy beside many of their compounds, so one that has been made can seem unstable, most of all where that element is among its competing phases. In our tests, the formation energies of CoSb, Co₂P, Zr₂Co, HfCo₂, FeGe, FeSi and Cr₃Si lay about 0.1 to 0.2 eV per atom above measured ones, but those of Pt's alloys with Cr or Fe (CrPt₃, FePt, FePt₃ and Fe₃Pt) lay about as far below.", "r²SCAN can give a metal moments that are too large, or that the real one lacks, and can choose the wrong order."], "values": {"formation_energy_eV_per_atom": -0.292, "energy_above_hull_meV_per_atom": 4, "cohesive_energy_eV_per_atom": 4.15, "band_gap_eV": 0.0, "states_at_fermi_level_per_eV_per_atom": 0.27, "unenhanced_sommerfeld_coefficient_mJ_per_K2_per_mol_of_atoms": 0.65, "density_g_per_cm3": 9.48, "volume_Å3_per_atom": 12.04, "magnetic_order": "antiferromagnetic", "kind_of_order_is_decided_in_this_method": true, "net_moment_μB_per_formula_unit": 0.0, "dimensions_of_bonding": 3, "is_polar": false, "nearest_neighbours_Å": {"Co–Ga": 2.47, "Rh–Ga": 2.58}, "neighbours": {"Co1": "8 Ga (4 at 2.47 and 4 at 2.49 Å), 5 Co (1 at 2.77 and 4 at 2.91 Å) and 1 Rh at 2.92 Å", "Co2": "8 Ga (4 at 2.48 and 4 at 2.49 Å) and 6 Co (1 at 2.77, 1 at 2.78 and 4 at 2.91 Å)", "Rh": "8 Ga at 2.58 Å, 4 Rh at 2.91 Å and 2 Co at 2.92 Å", "Ga1": "8 Co at 2.49 Å and 6 Ga (2 at 2.77 and 4 at 2.91 Å)", "Ga2": "4 Co at 2.47 Å, 4 Rh at 2.58 Å and 5 Ga (1 at 2.75 and 4 at 2.91 Å)", "Ga3": "8 Co (4 at 2.48 and 4 at 2.49 Å) and 6 Ga (1 at 2.75, 1 at 2.77 and 4 at 2.91 Å)"}, "lowest_mixture_of_other_formulas": [{"formula": "CoGa", "space_group": "Pm-3m", "share_of_atoms": 0.8, "formation_energy_eV_per_atom": -0.189, "structure_is_from": "the Materials Project"}, {"formula": "RhGa", "space_group": "Pm-3m", "share_of_atoms": 0.2, "formation_energy_eV_per_atom": -0.727, "structure_is_from": "the Materials Project"}], "energy_above_that_mixture_meV_per_atom": 4}, "structure": {"cell": {"a": 2.915, "c": 14.171}, "sites": [["Co", "2g", 0, 0, 0.2062], ["Co", "2g", 0, 0, 0.4019], ["Rh", "1a", 0, 0, 0], ["Ga", "1d", 0.5, 0.5, 0.5], ["Ga", "2h", 0.5, 0.5, 0.11], ["Ga", "2h", 0.5, 0.5, 0.3044]], "relaxed_in": "r²SCAN", "before_relaxation": {"source": "a calculated one from the Alexandria database", "space_group": "P4/mmm", "cell": {"a": 2.929, "c": 14.437}, "sites": [["Co", "2g", 0, 0, 0.2064], ["Co", "2g", 0, 0, 0.4021], ["Rh", "1a", 0, 0, 0], ["Ga", "1d", 0.5, 0.5, 0.5], ["Ga", "2h", 0.5, 0.5, 0.1102], ["Ga", "2h", 0.5, 0.5, 0.3047]]}}, "notes_on_the_results": {"notes": ["The relaxed crystal is itself among the listed phases, one from Alexandria.", "Its electrons could fill whole bands, but these overlap the next by at least 1.66 eV."]}, "run_times": {"relaxation_and_ground_state": ["The learned potential PET-OMat, first guess at the structure, which DFT may not use (10 atoms): 13 s on 4 vCPUs (AMD EPYC).", "r²SCAN single point, 17 runs: from 8 s (10 atoms, 72 k-points, spin-polarised) to 81 s (20 atoms, 144 k-points, spin-polarised, light settings) on 4 vCPUs, summing to 10 min.", "r²SCAN single point, 11 runs (spin-polarised): from 12 s (10 atoms, 864 k-points) to 37 s (20 atoms, 432 k-points) on 16 vCPUs, summing to 3.6 min.", "r²SCAN relaxation, 4 runs (spin-polarised): from 14 s (10 atoms, 324 k-points, 7 steps) to 41 s (20 atoms, 432 k-points, 5 steps) on 16 vCPUs, summing to 98 s.", "r²SCAN single point, 3 runs (20 atoms, 144 k-points, spin-polarised, light settings): 44 s to 3.5 min each on 4 vCPUs, summing to 5.2 min.", "r²SCAN single point with band energies (10 atoms, 864 k-points, bands at 198 k-points, spin-polarised): 61 s on 16 vCPUs (Intel Xeon).", "Together these used 2.7 vCPU-hours."]}}